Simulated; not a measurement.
{"property": "capture of carriers at a defect's level", "host": "β-Si₃N₄", "formula": "Si3N4", "space_group": "P6_3/m", "defect": "C on a site of N next to a vacancy of N", "symbol": "C_N–v_N", "level": "(+1/0)", "lies_on": "site 1 of N's 2 kinds (3 Si at a mean 1.73 Å in the crystal) and site 2 of N's 2 kinds (3 Si at a mean 1.74 Å in the crystal)", "series": ["Capture at the levels of C_N–v_N in β-Si₃N₄", "Capture at the (+1/0) level of C_N in β-Si₃N₄, alone and with a neighbouring defect", "Capture at the (+1/0) level of v_N in β-Si₃N₄, alone and with a neighbouring defect"], "method": "Every value is calculated by DFT, and not measured, in our plane-wave PAW DFT code. Each is under its method's name: the screened hybrid HSE06; DD-r²SCAN, which is r²SCAN with a share of 1/ε∞ = 0.248 of unscreened exact exchange; the middle-range hybrid HISS; or plain r²SCAN, whose gap is too narrow. The cell has 168 sites, on r²SCAN's lattice, with one mean-value k-point and smooth cutoffs centred on 480 eV (HSE06 and HISS) and 510 eV (DD-r²SCAN and r²SCAN). Each charge's start came from a search of many sites, shapes and spins in r²SCAN and HSE06, on an earlier build. HSE06 relaxed those starts. To find two states that a downhill path joins, one charge's structure is then given the other charge and relaxed. Each method relaxed both states at those spins, and followed each along the line through the minima, with closed shells kept unpolarised. Lower electronic states were searched for at both minima's structures, and not at the other points. The points take a looser SCF tolerance than the default, which moved a test's energy by under 0.2 meV. Where the carrier leaves its orbital on the defect, the difference of the two curves is extended as a straight line. Levels have Kumagai and Oba's correction (Phys. Rev. B 89, 195205), and count from that method's own band edges. The ions beyond the cell are added, as a second vibration that a point charge displaces, to the relaxation energies, Huang–Rhys factors, light, barriers and cross-sections. Cross-sections follow Alkauskas, Yan and Van de Walle (Phys. Rev. B 90, 075202), on each method's anharmonic curves. All take HSE06's electron–phonon coupling with the bands within 26 meV of the edge, uncorrected for the cell's charge, and a point charge's Sommerfeld factor at HSE06's harmonic mean mass. That analysis is by our own code. There is no spin–orbit coupling, dispersion term, vibrational entropy or narrowing of the gap by vibrations.", "lab_check": {"result": "This kind missed most of the marks that were set before it was compared with measurements. Only its levels passed. The figures are HSE06's, mostly for Si, Ge and GaN, and no gate oxide or silicon nitride was checked.", "levels": "Passed in HSE06 and DD-r²SCAN, and missed in the other two. 55 of 57 were found, and missed by 0.13 eV on average (10% of the gap), and by up to 0.67. DD-r²SCAN's missed by 0.13, HISS's by 0.18 and r²SCAN's by 0.28. Differences within a host missed by 0.14 eV, which is 90% of their mean size, though those over 0.2 eV had the right sign in 93% of pairs. The only three in oxides (Ga₂O₃ and ZnO) were all about 0.4 eV too shallow (34 to 71% of their depth). HSE06's gaps of GaN and AlN are 8% too narrow, and the other hybrids' 5 to 16% too wide. Oxides' gaps may be further off.", "relaxation_energies": "Missed. 20 were too large by 0.17 eV on average (53% of the measured mean), as an offset and not a factor, and the other hybrids' were larger still. In GaN about 0.07 eV of that comes from how the measured ones are defined. Changes within a host were good to 28%, and those over 0.1 eV had the right sign in 96% of pairs. Ten phonon energies were 37% too low, largely as they leave out the ions beyond the cell.", "light": "Missed. All 16 energies were too low, by 0.45 eV on average (17%; DD-r²SCAN's missed by 12% and HISS's by 11%) and by up to 1.3 in ZnO, though changes over 0.2 eV within a host all had the right sign. Ten widths in GaN were within 11% on average, but their order was unreliable.", "cross_sections": "Missed badly. 30 of 44 got a value. The 16 that release under three times their relaxation energy were off by a median factor of 10, and by up to 10⁵. The other 14 were off by a median factor of about 6,000, and by up to 10¹⁰ or more, nearly all too low, as were all 7 at attractive centres.", "barriers": "Missed. The cross-sections' own had a value for only 11, which missed by 0.02 eV on average, or as much as their size. Of the 16 classical barriers on the curves, 8 were under 0.1 eV, and the rest were 0.12 to 2.3 eV. So a high barrier or a small cross-section here doesn't show that the real capture is slow."}, "known_error": "A random sample, of 69 levels of 25 defects, was repeated in HSE06 in a cell about twice as large, at one k-point. In gaps over 2 eV the levels moved by 0.3% of the gap on average, the relaxation energies by 1.5% of their mean and the barriers by 5% of theirs. In narrower gaps those were 1.3%, 7% and 27%, the last mostly in a few cases. Cross-sections typically moved under twofold, but at worst by over 10⁵ (in Ge). By the later, fuller set of those repeats, about one in nine distances between the minima, and one in seven Huang–Rhys factors, moved by 10% or more. Searching 26 crossings in all coordinates changed their barriers by about 20% of their mean, and lowered 5 by over 0.1 eV. In a small cell, VASP's HSE06 repeated 172 sums of the two relaxation energies to 0.3% of their mean in the wider gaps, and to 0.5% in the narrower. In one more it ended in another electronic state, and was 55% higher. A barrier that rests on an extended curve is rough. Searching 61 defects again, with three times the random moves, found a lower state at 7 of their 183 stable charges (4%).", "definitions": "Q is the mass-weighted distance along the straight line from the higher charge's minimum (x = 0) to the lower's (x = 1). A charge's relaxation energy is its energy at the other's structure above its own minimum. Its phonon energy is from the cell's curvature along Q about that minimum, and its Huang–Rhys factor counts the phonons in its relaxation. A barrier on the curves is the least classical energy at which the two states meet, with the carrier at its band's edge. Tunnelling or a crossing off the line can make a real activation energy far lower, and a repulsive centre's field adds to it. Marcus's is (released − λ)²/4λ, for the mean relaxation energy λ, where the two are within twofold. A capture is inverted if it releases more than the final charge's relaxation energy. Light's energies are vertical ones, between the level and that band's edge. They're given where they lie in the gap and both charges keep the carrier on the defect, and don't show that it glows. A width is at half height, for a Gaussian. It takes one vibration along the line for all those in the cell, and so is narrower than they would give wherever soft and stiff ones both take part. A cross-section is for direct capture by many phonons alone, into one final structure, and is the coefficient over √(3kT/m), with the density-of-states mass. It leaves out capture through excited or hydrogen-like states, other vibrations, Auger capture and light, so a real one can be far larger. The carrier is taken to be in its band, though many oxides trap holes by themselves. A host's atom between the sites, with an empty site beside it, has sometimes just swung aside by about 1 Å, with its bonds whole. A small v is a vacancy.", "notes_with_values_in_HSE06_unless_they_name_another_method": ["Some of these results are doubtful; see the notes after them."], "band_gap_eV": {"HSE06": 5.77, "DD-r²SCAN": 6.95, "HISS": 6.62, "r²SCAN": 4.99}, "level_above_valence_band_eV": {"HSE06": 0.99, "DD-r²SCAN": 1.6, "HISS": 1.5, "r²SCAN": 0.5}, "distance_between_the_minima_u½Å": {"HSE06": 3.85, "DD-r²SCAN": 4.12, "HISS": 5.41, "r²SCAN": 3.56}, "longest_move_of_an_atom_Å": {"HSE06": 0.61, "DD-r²SCAN": 0.63, "HISS": 0.73, "r²SCAN": 0.56}, "part_of_each_relaxation_energy_from_ions_beyond_the_cell_eV": 0.21, "states": [{"charge": 1, "net_spin_μB": 1, "structure_in_HSE06": "One C lies on a 3-fold site of N, with 3 Si at 1.82 to 1.83 Å. A 3-fold site of N is empty, 2.66 Å from the C.", "relaxation_is_a_rough_one_from_an_extended_curve_in": "r²SCAN", "relaxation_energy_eV": {"HSE06": 0.93, "DD-r²SCAN": 1.04, "HISS": 1.11, "r²SCAN": 0.78}, "phonon_energy_meV": {"HSE06": 27, "DD-r²SCAN": 27, "HISS": 27, "r²SCAN": 27}, "Huang_Rhys_factor": {"HSE06": 28.0, "DD-r²SCAN": 32.0, "HISS": 35.0, "r²SCAN": 23.0}}, {"charge": 0, "net_spin_μB": 0, "structure_in_HSE06": "One C lies on a 3-fold site of N, with 3 Si at 1.68 to 1.78 Å. A 3-fold site of N is empty, 2.74 Å from the C.", "relaxation_energy_eV": {"HSE06": 1.01, "DD-r²SCAN": 1.11, "HISS": 1.34, "r²SCAN": 0.9}, "phonon_energy_meV": {"HSE06": 26, "DD-r²SCAN": 27, "HISS": 30, "r²SCAN": 24}, "Huang_Rhys_factor": {"HSE06": 33.0, "DD-r²SCAN": 35.0, "HISS": 40.0, "r²SCAN": 30.0}}], "electron_capture": {"reaction": "C_N–v_N(+1) + e⁻ → C_N–v_N(0)", "centre": "attractive", "energy_released_eV": {"HSE06": 4.78, "DD-r²SCAN": 5.35, "HISS": 5.12, "r²SCAN": 4.49}, "barrier_rests_on_an_extended_curve_in": "HSE06 and r²SCAN", "barrier_on_the_curves_eV": {"HSE06": "over 2.5", "DD-r²SCAN": "over 2.5", "HISS": "over 2.5", "r²SCAN": "over 2.5"}, "Marcus's_barrier_eV": {"HSE06": "over 2.5", "DD-r²SCAN": "over 2.5", "HISS": "over 2.5", "r²SCAN": "over 2.5"}, "emitted_light_eV": {"HSE06": 3.77, "DD-r²SCAN": 4.24, "HISS": 3.78, "r²SCAN": 3.6}, "its_width_at_0_K_eV": {"HSE06": 0.47, "DD-r²SCAN": 0.47, "HISS": 0.44, "r²SCAN": 0.46}, "absorbed_light_that_frees_the_carrier_eV": {"HSE06": 5.71, "DD-r²SCAN": 6.39, "HISS": 6.23}, "doubts_on_the_cross_section": "In HSE06 the capture releases over three times its relaxation energy, where one vibration gives far too little, and other routes usually take over. An attractive centre often captures much faster through its hydrogen-like states.", "direct_multiphonon_cross_section_at_300_K_cm²": {"HSE06": "under 1e-24", "DD-r²SCAN": "under 1e-24", "r²SCAN": "under 1e-24"}, "in_HSE06": {"coupling_eV_per_u½Å": 0.027, "coupling_taken_at": "C_N–v_N(0)", "Sommerfeld_factor_at_300_K": 14.0}}, "hole_capture": {"reaction": "C_N–v_N(0) + h⁺ → C_N–v_N(+1)", "centre": "neutral", "energy_released_eV": {"HSE06": 0.99, "DD-r²SCAN": 1.6, "HISS": 1.5, "r²SCAN": 0.5}, "barrier_rests_on_an_extended_curve_in": "HSE06 and r²SCAN", "barrier_on_the_curves_eV": {"HSE06": 0.0, "HISS": 0.09, "r²SCAN": 0.04}, "Marcus's_barrier_eV": {"HSE06": 0.0, "DD-r²SCAN": 0.06, "HISS": 0.02, "r²SCAN": 0.04}, "emitted_light_eV": {"HSE06": 0.06, "DD-r²SCAN": 0.56, "HISS": 0.39}, "absorbed_light_that_frees_the_carrier_eV": {"HSE06": 1.99, "DD-r²SCAN": 2.71, "HISS": 2.84, "r²SCAN": 1.39}, "direct_multiphonon_cross_section_at_300_K_cm²": {"HSE06": 9.7e-15, "DD-r²SCAN": 6.3e-16, "r²SCAN": 3.2e-15}, "its_range_among_the_hybrids_in_decades": 1.2, "in_HSE06": {"coupling_eV_per_u½Å": 0.016, "coupling_taken_at": "C_N–v_N(+1)", "Sommerfeld_factor_at_300_K": 1.0, "coefficient_at_300_K_cm³_per_s": 1.1e-07, "cross_section_cm²": {"150 K": 1.4e-14, "450 K": 7.5e-15}, "its_activation_energy_near_300_K_eV": -0.02}}, "agreement_between_methods": {"the_level_lies": {"in the gap's lower half": "HSE06, DD-r²SCAN, HISS and r²SCAN"}, "the_lower_barrier_on_the_curves_is": {"the hole's": "HSE06, DD-r²SCAN, HISS and r²SCAN"}, "the_electron's_capture_is": {"inverted": "HSE06, DD-r²SCAN, HISS and r²SCAN"}, "the_hole's_capture_is": {"inverted": "HSE06, DD-r²SCAN and HISS", "not inverted": "r²SCAN"}, "range_of_λ_among_the_hybrids_as_percent_of_its_mean": 23}, "atoms_in_HSE06": {"orbital_that_takes_the_carrier": "By Löwdin's projections at x = 0.5 and one k-point, which can make like atoms differ, it has 57% on C1 (mostly p) and 6% on Si2 (mostly p), and 2% on the half of the atoms that is furthest from the defect.", "bonds_and_near_distances_that_change_most_Å_from_+1_to_0": ["Si2–Si1 2.810 → 3.330", "Si2–Si3 3.079 → 2.679", "Si3–Si1 3.030 → 3.309", "Si1–C1 1.820 → 1.680", "Si3–N1 1.700 → 1.765", "Si2–N2 1.725 → 1.786", "Si3–N3 1.704 → 1.759", "Si3–N4 1.704 → 1.759", "Si5–C1 1.831 → 1.776"], "shortest_distances_between_a_vacancy's_neighbours_Å": ["Si–Si 3.08 → 2.68 (3.00 in the perfect crystal)", "Si–Si 2.81 → 3.33 (3.00 in the perfect crystal)", "Si–Si 3.03 → 3.31 (3.00 in the perfect crystal)"], "columns": "atom | place at x = 0, in Å from the defect's middle | move to x = 1, in Å | moments at x = 0 and 1, in μB | Bader charges likewise", "nearest_atoms": ["C1 | 0.68 -1.15 0.00 | 0.04 -0.06 0.00 | 0.57 0.00 | -2.26 -2.84", "Si1 | -0.99 -0.42 0.00 | 0.04 -0.60 0.00 | 0.06 0.00 | 2.42 2.94", "Si2 | -2.06 2.18 0.00 | 0.18 -0.01 0.00 | 0.02 0.00 | 2.52 2.34", "Si3 | 1.00 1.86 0.00 | -0.23 -0.06 0.00 | 0.01 0.00 | 2.77 2.40", "Si4 | 1.55 -1.72 -1.51 | 0.01 0.01 0.03 | 0.06 0.00 | 3.14 3.14", "Si5 | 1.55 -1.72 1.51 | 0.01 0.01 -0.02 | 0.06 0.00 | 3.14 3.14", "N1 | 0.71 3.54 0.00 | 0.02 0.03 0.00 | 0.00 0.00 | -2.37 -2.38", "N2 | -3.45 1.16 0.00 | 0.10 0.00 0.00 | 0.01 0.00 | -2.37 -2.37", "N3 | 1.74 1.36 1.45 | -0.04 0.02 -0.02 | 0.02 0.00 | -2.37 -2.38", "N4 | 1.74 1.36 -1.45 | -0.04 0.02 0.02 | 0.02 0.00 | -2.37 -2.38"]}, "curves_in_HSE06": {"columns": "x | Q in u½Å | the cell's energy in eV above its own minimum, of C_N–v_N(+1) | of C_N–v_N(0). Brackets mark a point that the curve leaves out, as one charge's electrons are changing their state there or before it, and a dash one that wasn't obtained.", "points": ["-1.14 | -4.38 | 2.608 | (4.589)", "-0.86 | -3.33 | 1.416 | 3.205", "-0.60 | -2.31 | 0.629 | 2.185", "-0.35 | -1.35 | 0.196 | 1.482", "0.00 | 0.00 | 0.000 | 0.801", "0.17 | 0.64 | 0.034 | 0.568", "0.33 | 1.28 | 0.120 | 0.380", "0.50 | 1.93 | 0.241 | 0.227", "0.67 | 2.57 | 0.384 | 0.109", "0.83 | 3.21 | 0.545 | 0.030", "1.00 | 3.85 | 0.726 | 0.000", "1.37 | 5.27 | (1.221) | 0.193", "1.63 | 6.29 | (1.744) | 0.639", "1.90 | 7.31 | – | 1.431", "2.16 | 8.32 | – | 2.628"]}, "host_crystal": {"primitive_cell_Å": ["0.0000 0.0000 -2.9061", "3.8027 -6.5865 0.0000", "-7.6055 0.0000 0.0000"], "supercell_matrix": [[0, 2, 1], [0, 1, -1], [-4, -1, 0]], "nearest_image_Å": 13.2, "means_over_directions_in_r²SCAN": {"optical_permittivity": 4.02, "static_permittivity": 7.75, "mean_longitudinal_optical_phonon_meV": 130}, "masses_of_one_band_and_valley_in_HSE06": {"electron": {"density_of_states": 0.71, "harmonic_mean": 0.47}, "hole": {"density_of_states": 1.0, "harmonic_mean": 0.96}}}, "notes_on_the_results": {"notes_with_values_in_HSE06_unless_they_name_another_method": ["This C_N–v_N(+1) lies 0.04 eV above the lowest that was found at that charge, which lies on site 2 of N's 2 kinds (3 Si at a mean 1.74 Å in the crystal) and site 2 of N's 2 kinds (3 Si at a mean 1.74 Å in the crystal). The level between the two charges' lowest states, which needs a change of site, is at 1.03 eV from the valence band's edge.", "C_N–v_N(+1) is never the lowest charge (a negative U), by at least 0.08 eV: +2 and 0 are equal at 1.11 eV from the valence band's edge, though their lowest states and its own aren't all on one kind of site.", "When the lowest C_N–v_N(+1) was given an electron, it relaxed to a state 0.59 eV above the lowest C_N–v_N(0), which lies on site 1 of N's 2 kinds (3 Si at a mean 1.73 Å in the crystal) and site 2 of N's 2 kinds (3 Si at a mean 1.74 Å in the crystal).", "In HSE06, DD-r²SCAN and HISS an atom moves by over 0.6 Å, so one straight vibration describes the change only roughly.", "In HISS an atom ended over 0.25 Å from its start, so the values are for another structure than HSE06's."]}, "run_times": ["HSE06 relaxation and search for lower electronic states in our DFT code, 4 runs (167 atoms): 17 to 21 s each on one H100.", "HSE06 in our DFT code: both charges' relaxations, the points of both curves, and the searches for lower electronic states (167 atoms): 156 s on one H100.", "HSE06 relaxation of the perfect supercell, and band edges in the primitive cell, in our DFT code (168 atoms): 27 s on one H200.", "HSE06 electron–phonon couplings with the band edges in our DFT code (167 atoms): 101 s on one H100.", "DD-r²SCAN in our DFT code: both charges' relaxations, the points of both curves, and the searches for lower electronic states (167 atoms): 167 s on one H100.", "DD-r²SCAN relaxation of the perfect supercell, and band edges in the primitive cell, in our DFT code (168 atoms): 17 s on one H200.", "HISS in our DFT code: both charges' relaxations, the points of both curves, and the searches for lower electronic states (167 atoms): 202 s on one H100.", "HISS relaxation of the perfect supercell, and band edges in the primitive cell, in our DFT code (168 atoms): 37 s on one H200.", "r²SCAN in our DFT code: both charges' relaxations, the points of both curves, and the searches for lower electronic states (167 atoms): 508 s on 32 vCPUs (AMD EPYC 9755).", "r²SCAN relaxation of the perfect supercell, and band edges in the primitive cell, in our DFT code (168 atoms): 12 s on 32 vCPUs (AMD EPYC)."]}